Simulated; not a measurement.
{"formula": "Nb5Si3", "space_group": "I4/mcm", "property": "relaxed structure and ground state", "method": {"name": "HSEsol", "program": "dft", "in_general": "The crystal is relaxed with density functional theory in a plane-wave PAW code, using HSEsol, a hybrid of PBEsol with a quarter of exact exchange at short range, with spin. DFT starts from a learned potential's guess (PET-MAD or PET-OMat) where that lies near the starting structure, and from the starting structure too where the guess goes far. A few collinear magnetic orders are tried wherever a moment survives, and the relaxation keeps the starting symmetry unless such an order lowers it. All this is at 0 K, for perfectly ordered crystals, without zero-point energy, spin–orbit coupling, a Hubbard U or long-range dispersion forces. Here r²SCAN relaxes each crystal first and searches its magnetic orders. HSEsol then relaxes it again on a coarser k-mesh, and its energy is corrected to the usual mesh by the change that r²SCAN shows between the two. In HSE06, where we tested it, that leaves an error of about 2 meV per atom in an insulator, and up to 20 in a metal. Where both functionals give a crystal no moments and a gap of over 0.15 eV, and r²SCAN shows that the coarser mesh displaces its structure, that is corrected in the same way.", "caveats": ["HSEsol keeps HSE06's screening length, which HSE06's authors chose partly by its agreement with 13 solids' measured band gaps."]}, "notes": ["HSEsol began from r²SCAN's result, and ran on a coarser k-mesh. Its energy is corrected to the usual mesh by the change that r²SCAN shows between the two, which in a metal leaves it uncertain by 5 to 20 meV per atom."], "values": {"volume_Å3_per_atom": 15.65, "density_g_per_cm3": 7.28, "formation_energy_eV_per_atom": -0.848, "band_gap_eV": 0.0, "magnetic_order": "none"}, "structure": {"cell": {"a": 6.517, "c": 11.793}, "sites": [["Nb", "4c", 0, 0, 0], ["Nb", "16l", 0.1667, 0.6667, 0.1489], ["Si", "4a", 0, 0, 0.25], ["Si", "8h", 0.3709, 0.8709, 0]], "relaxed_in": "HSEsol", "starting_structure": "a measured one from the Crystallography Open Database", "before_relaxation": {"space_group": "I4/mcm", "cell": {"a": 6.57, "c": 11.884}, "sites": [["Nb", "4c", 0, 0, 0], ["Nb", "16l", 0.166, 0.666, 0.15], ["Si", "4a", 0, 0, 0.25], ["Si", "8h", 0.375, 0.875, 0]]}}, "measured": ["Measured at an unlisted temperature: a = 6.570 Å and c = 11.884 Å (Monatshefte für Chemie 86, 859, 1955; COD 1528784). The relaxed volume is 2.4% smaller. In the measured cell, the relaxed fractional coordinates put every atom within 0.04 Å of its measured place. One Si atom's nearest Si in the measured crystal lies at 2.32 Å, and in the relaxed one those two lie 2.38 Å apart. Either the calculation or the measurement may be at fault, since published coordinates are often much less sure than the cell."], "notes_on_the_results": {"notes": ["Relaxed Nb₅Si₃: space group I4/mcm, 16 atoms in the primitive cell, 15.65 Å³ per atom, 7.28 g/cm³", "Neighbours: Nb1 has 6 Si (4 at 2.56 and 2 at 2.95 Å) and 8 Nb at 3.00 Å. Nb2 has 5 Si (1 at 2.57, 2 at 2.62 and 2 at 2.71 Å) and 11 Nb at 2.84 to 3.51 Å. Si1 has 10 Nb (8 at 2.71 and 2 at 2.95 Å). Si2 has 1 Si at 2.38 Å and 8 Nb (2 at 2.56, 2 at 2.57 and 4 at 2.62 Å).", "Formation energy: −0.848 eV per atom, from bcc Nb (space group Im-3m) and Si (space group Fd-3m).", "Magnetism: no moments. No lower state with moments came from a search in r²SCAN, or from a start with high spins in HSEsol.", "r²SCAN had relaxed the crystal to 16.11 Å³ per atom.", "Band gap (HSEsol): none, so it is a metal."]}, "run_times": {"this_calculation": ["r²SCAN single point, 5 runs (16 atoms): from 7 s (147 k-points, light settings) to 14 s (147 k-points, spin-polarised, light settings) on 4 vCPUs, summing to 58 s.", "r²SCAN single point, 2 runs (16 atoms, 432 k-points): 6 to 20 s each on 16 vCPUs (AMD EPYC).", "r²SCAN relaxation (16 atoms, 144 k-points, 5 steps): 7 s on 16 vCPUs (AMD EPYC).", "HSEsol single point, 3 runs (16 atoms, 75 k-points): from 85 s to 2.5 min (spin-polarised) on 16 vCPUs (AMD EPYC), summing to 5.6 min.", "HSEsol relaxation (16 atoms, 75 k-points, 6 steps): 7.4 min on 16 vCPUs (Intel Xeon).", "Together these used 3.7 vCPU-hours."]}}